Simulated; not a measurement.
{"formula": "Sc4CoNi3", "space_group": "P4/mmm", "property": "electric field gradients and quadrupole couplings", "method": {"name": "r²SCAN", "program": "dft", "known_error": "In our tests on 74 crystals, none a known magnet or with a U, 83 quadrupole couplings lay typically 10% from the measured ones, but small ones can be far off, and in four salts with nearly degenerate d orbitals Fe's Mössbauer splittings were mostly 1.6 to 3 times too large."}, "notes": ["The gradients are for atoms at rest. Vzz is the tensor's principal value of largest size. A coupling is the size of eQVzz/h, for the isotope's tabulated quadrupole moment Q (Stone, IAEA, INDC(NDS)-0833, 2021). A site's number counts its element's sites in the structure's order.", "The gradients are those of the magnetic state, whose order, uneven filling of the orbitals or slight distortion can give a site a gradient or an asymmetry that the structure's symmetry forbids. Where it makes a site's atoms differ, the largest is given. An NQR line leaves out the hyperfine field of that order, which would split it.", "The remaining notes are on the crystal's structure and ground state.", "r²SCAN puts the magnetic metals Cr, Fe and Co too low in energy beside many of their compounds, so one that has been made can seem unstable, most of all where that element is among its competing phases.", "r²SCAN can give a metal moments that are too large, or that the real one lacks, and can choose the wrong order."], "caution": "Some of these results are doubtful; see the notes after them.", "structure": {"cell": {"a": 3.158, "c": 12.511}, "sites": [["Sc", "2g", 0, 0, 0.1238], ["Sc", "2g", 0, 0, 0.3752], ["Co", "1c", 0.5, 0.5, 0], ["Ni", "1d", 0.5, 0.5, 0.5], ["Ni", "2h", 0.5, 0.5, 0.2529]], "relaxed_in": "r²SCAN", "starting_structure": "a calculated one from the Alexandria database"}, "values": {"sites": {"Sc1": {"Vzz_1e21_V_per_m2": 0.04, "asymmetry": 0.0, "Vzz_axis": "along c", "isotope": "45Sc", "quadrupole_coupling_size_MHz": 0.217, "highest_NQR_line_MHz": 0.046}, "Sc2": {"Vzz_1e21_V_per_m2": 0.66, "asymmetry": 0.0, "Vzz_axis": "along c", "isotope": "45Sc", "quadrupole_coupling_size_MHz": 3.51, "highest_NQR_line_MHz": 0.752}, "Co": {"Vzz_1e21_V_per_m2": 1.79, "asymmetry": 0.0, "isotope": "59Co", "quadrupole_coupling_size_MHz": 18.2, "highest_NQR_line_MHz": 3.9}, "Ni1": {"Vzz_1e21_V_per_m2": null}, "Ni2": {"Vzz_1e21_V_per_m2": null}}}, "ground_state": {"method": "r²SCAN", "program": "dft", "energy_above_hull_meV_per_atom": 4, "magnetic_order": "antiferromagnetic"}, "notes_on_the_results": {"notes": ["In 10²¹ V/m², Vzz comes out as −0.09 (asymmetry 0.00) at Ni1 and −0.05 (asymmetry 0.00) at Ni2. That isn't given as a value, since it changes much with the k-points.", "At Sc1, a coarser mesh of k-points changes the gradient by 76%.", "At Sc2, a coarser mesh of k-points changes the gradient by 9%.", "At Co, a coarser mesh of k-points may change the gradient by up to a quarter, or by 0.04 × 10²¹ V/m² where it is small."]}, "run_times": {"this_property": ["r²SCAN single point with electric field gradients, 2 runs (16 atoms, spin-polarised): 37 s (338 k-points) and 59 s (784 k-points) on 16 vCPUs (AMD EPYC)."]}}